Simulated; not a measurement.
{"step": "AlHCl2* → AlHCl* + Cl*", "face": "NiAl(110)", "about": "Part of a network of reactions for the thermal atomic layer deposition of NiAl on itself. The slab was cut from the crystal at rev-vdW-DF2's lattice (a = 2.881 Å), and is 6.2 Å thick, with its lowest 50% of atoms held and Al and Ni outermost. In rev-vdW-DF2 it had the lowest surface energy of 8 endings of 5 low-index faces that aren't polar, each in its smallest cell, at chemical potentials midway between those of the film's equilibria with its two neighbouring solids. In rev-vdW-DF2's tests of this slab with Cl, CO and an adatom, a finer k-mesh than the energies' moved an energy of adsorption by up to 0.02 eV (1.2%), a wider cell (where the site was the same) by 0.01 eV (1.1%), and more held layers by 0.04 eV (2.9%), where the percentages are of those energies' mean size.", "method": "Plane-wave PAW DFT in our DFT code. rev-vdW-DF2 made the structures and vibrations, from starts that learned potentials proposed, and r²SCAN+rVV10, optB88-vdW and RPBE are single points on those structures. optB88-vdW is close kin to rev-vdW-DF2, so their agreement shows little, and RPBE has no dispersion, so it binds large fragments too weakly. A star marks what is adsorbed. Each fragment is alone in its cell on a clean face, where a film that grows is crowded and rough. Energies are electronic, with no zero-point energy unless they say so. The slab is Al32Ni32, with its lowest 32 atoms held, in a cell of 0.94 nm² by 22.5 Å, with a dipole correction. Its k-mesh is 2×2 shifted for structures and 3×3 for energies, which are extrapolated from a Gaussian smearing of 0.2 eV. Each energy had a search for lower electronic states. rev-vdW-DF2's also tested for a magnet, and the other methods have spin only where it found one. Wavenumbers are with the slab held still, so by the reduced mass the stretch of a bond to one of its atoms is too low, by up to about half where that atom is much the lighter. Reactants and products are each at their lowest found, and apart, from runs that aren't among those timed here. Free molecules and solids were relaxed in rev-vdW-DF2 too, in cells and meshes of their own, and each method has one cutoff for them and the slab. Atoms count as bonded within 1.22 times the sum of their covalent radii plus 0.1 Å, and hollows of different stacking aren't told apart.", "search": "The learned potential PET-MAD began 18 scans and 40 guesses with the bonds half made, and refined the lowest, which it also tried at 24 other places. Another learned potential climbed from 32 copies of the lowest tops. DFT tried 2 of the lowest paths, and a lower one may exist. Moves between sites and conformers are taken to be faster than the step. One calculator jumped between all these structures, which is the likely cause of any warning on its trajectory's energy.", "known_errors": ["Against 15 barriers of small molecules on Ru, Rh, Ir and NiAl, derived from measurements (three are those of functionals that match molecular beams, one of them RPBE), the mean absolute error was 0.41 eV (46% of the mean size) in rev-vdW-DF2, 0.50 (55%) in r²SCAN+rVV10, 0.35 (39%) in optB88-vdW and 0.16 (18%) in RPBE. On average rev-vdW-DF2 put the 7 from the gas 0.56 eV (77%) too low, the 5 splittings on the surface 0.29 eV (31%) too low and the 3 recombinations 0.28 eV (22%) too high. In rev-vdW-DF2, 29 differences between them of over 0.2 eV (0.87 on average) were 58% off, and 86% had the right sign. So rev-vdW-DF2 missed our pass mark (0.2 eV and 25%, with differences under 50% off and 85% right in sign). RPBE met it. Trends between faces are barely tested. No measured case had a halogen, a precursor or a large ligand, or was on Mo or a silicide.", "In all 26 whole reactions that were checked against tabulated enthalpies (of metal halides, carbonyls and RuO₄), all four methods put the way from the gaseous precursor to the film too far uphill, by a mean 1.6 to 1.9 eV a molecule (47% to 57% of the mean size). Their spread doesn't show this error, and how it's shared among the steps is unknown.", "A random 162 steps were searched again on PET-MAD alone, about three times as hard and from another seed. In rev-vdW-DF2 its top was over 0.1 eV lower (about 14% of a typical barrier) in 24, and that much higher in 11. Only 10 of the lower ones were converged saddles that lead to the products, and those were at most 0.5 eV lower.", "As a test of the program alone, VASP made r²SCAN+rVV10 single points on the same structures for 1099 steps of smaller fragments without spin. Its barriers differed from our DFT code's by a mean 0.004 eV (0.6% of their mean size), and by at most 0.03."], "outcome": "In DFT a rough band between a minimum of the reactants and one of the products showed no saddle above both, so the top is the highest minimum on it.", "top_above_the_reactants_eV": {"rev-vdW-DF2": 0.47, "r²SCAN+rVV10": 0.41, "optB88-vdW": 0.51, "RPBE": 0.56, "range": "0.15 eV, 31% of their mean size (0.10 eV without RPBE)"}, "top_above_the_free_molecule_eV": {"rev-vdW-DF2": -1.45, "r²SCAN+rVV10": -1.83, "optB88-vdW": -1.34, "RPBE": -0.61, "range": "1.22 eV, 93% of their mean size (0.49 eV without RPBE)", "signs": "agree"}, "reaction_energy_eV": {"rev-vdW-DF2": 0.46, "r²SCAN+rVV10": 0.39, "optB88-vdW": 0.51, "RPBE": 0.52, "range": "0.13 eV, 28% of their mean size (0.12 eV without RPBE)", "signs": "agree"}, "rates": {"about": "By transition-state theory, at kT/h over the highest in free energy of the top and the two sides, with no tunnelling, diffusion or count of equivalent paths. Where two fragments meet, a constant is per site, and is to be multiplied by both coverages. The adsorbate's atoms vibrate harmonically on a rigid slab, with imaginary modes and those under 50 cm⁻¹ raised to that, which understates the entropy of what is loosely bound.", "°C": [200, 300, 400], "forward": {"rev-vdW-DF2_zero_point_change_to_the_top_eV": -0.02, "rev-vdW-DF2_prefactor_over_the_top_at_300_°C_per_s": "3.0e+13", "log10_rate_constant_per_s": {"rev-vdW-DF2": [8.5, 9.4, 10.1], "r²SCAN+rVV10": [9.1, 10.0, 10.6], "optB88-vdW": [8.0, 9.0, 9.7], "RPBE": [7.5, 8.7, 9.5], "range": [1.6, 1.3, 1.1], "range_without_RPBE": [1.1, 1.0, 0.9]}}, "backward": {"rev-vdW-DF2_zero_point_change_to_the_top_eV": 0.0, "rev-vdW-DF2_prefactor_over_the_top_at_300_°C_per_s": "1.8e+13", "log10_rate_constant_per_s": {"rev-vdW-DF2": [13.0, 13.1, 13.1], "r²SCAN+rVV10": [12.9, 13.0, 13.1], "optB88-vdW": [13.0, 13.1, 13.1], "RPBE": [12.8, 12.9, 13.0], "range": [0.2, 0.2, 0.1], "range_without_RPBE": [0.1, 0.1, 0.0]}}, "from_the_gas": {"about": "Of an ideal gas that is trapped at every collision, and then either leaves or takes this step, on 15 sites a nm².", "collisions_per_site_and_s_at_10_Pa": [8100.0, 7400.0, 6800.0], "log10_chance_per_collision": {"rev-vdW-DF2": [0.0, 0.0, 0.0], "r²SCAN+rVV10": [0.0, 0.0, 0.0], "optB88-vdW": [0.0, 0.0, 0.0], "RPBE": [0.0, 0.0, 0.0], "range": [0.0, 0.0, 0.0], "range_without_RPBE": [0.0, 0.0, 0.0]}}}, "in_rev-vdW-DF2": {"apart": {"AlHCl2*": "Al to 2 Al and 2 Ni; Cl to 1 Al; H to 1 Ni", "AlHCl*": "Al to 2 Al and 2 Ni; H to 1 Ni", "Cl*": "Cl to 1 Al and 2 Ni"}, "along_the_path": {"before": {"eV_against_the_top_on_the_structures_mesh": -0.5, "parting_Al1–Cl2_Å": 2.22, "bonded": "Al to 2 Al and 2 Ni; Cl to 1 Al; H to 1 Ni"}, "top": {"eV_against_the_top_on_the_structures_mesh": 0.0, "parting_Al1–Cl2_Å": 3.44, "bonded": "Al to 2 Al and 2 Ni; Cl to 1 Al and 1 Ni; H to 1 Ni"}, "after": {"eV_against_the_top_on_the_structures_mesh": 0.0, "parting_Al1–Cl2_Å": 3.44, "bonded": "Al to 2 Al and 2 Ni; Cl to 1 Al and 1 Ni; H to 1 Ni"}}, "at_the_top": {"bonds_to_the_slab_Å": {"Al1–Ni(s)": [2.33, 2.39], "Al1–Al(s)": [2.76, 2.82], "Cl2–Al(s)": [2.32], "Cl2–Ni(s)": [2.52], "H4–Ni(s)": [1.56]}, "own_bonds_Å": {"Al1–Cl3": 2.1, "Al1–H4": 1.86}, "bader_charge_e": -0.21, "bader_charges_e": {"Al1": 1.74, "Cl2": -0.7, "Cl3": -0.8, "H4": -0.45}, "work_function_eV": {"clean": 4.89, "with_it": 5.22}, "d_band_centre_of_the_bonded_atoms_when_clean_eV": -1.53, "largest_move_of_a_slab_atom_Å": 0.21, "wavenumbers_cm-1": "42 49 55 81 156 172 204 221 292 556 853 1614", "structure_Å": "Al1 0.00 0.00 1.79; Cl2 2.95 -1.77 1.82; Cl3 -0.20 -0.12 3.88; H4 1.29 1.32 1.56; Al(s) 1.78 -1.14 -0.09; Al(s) -1.61 1.29 -0.05; Ni(s) -0.71 -1.11 -0.13; Ni(s) 1.00 1.26 0.03; Ni(s) 4.35 -1.07 -0.16"}}, "notes": ["Another path has a saddle in rev-vdW-DF2, at +0.27 eV from this top.", "No barrier was sought between the gas and its adsorbed state."], "run_times": ["a search for a fragment's poses with the learned potential PET-MAD (68 atoms): 354 s on 16 vCPUs (AMD EPYC).", "a search for a step's saddles with the learned potential PET-MAD (68 atoms): 286 s on 16 vCPUs (AMD EPYC).", "rev-vdW-DF2 search for a saddle and its ends in our DFT code, with the learned potential PET-MAD choosing the steps (68 atoms): 658 s on 16 vCPUs (AMD EPYC).", "rev-vdW-DF2 relaxation of a slab in our DFT code (64 atoms): 23 s on 16 vCPUs (AMD EPYC).", "rev-vdW-DF2 single point on a slab in our DFT code, with a search for lower electronic states, 3 runs (64 to 68 atoms): 11 to 216 s each on 16 vCPUs (AMD EPYC).", "r²SCAN+rVV10 single point on a slab in our DFT code, with a search for lower electronic states, 2 runs (64 to 68 atoms): 71 to 101 s each on 16 vCPUs (AMD EPYC).", "optB88-vdW single point on a slab in our DFT code, with a search for lower electronic states, 2 runs (64 to 68 atoms): 18 to 41 s each on 16 vCPUs (AMD EPYC).", "RPBE single point on a slab in our DFT code, with a search for lower electronic states, 2 runs (64 to 68 atoms): 17 to 30 s each on 16 vCPUs (AMD EPYC).", "searches for saddles and their ends with a learned potential, and not DFT (68 atoms): 10 s on one shared H100.", "rev-vdW-DF2 force constants of an adsorbate by finite differences in our DFT code (68 atoms): 222 s on 16 vCPUs (AMD EPYC)."]}